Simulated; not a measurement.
{"formula": "Ca2PbMgTe4", "space_group": "P2/m", "property": "band gap", "method": {"name": "HSE06, without phonons or spin–orbit coupling, but for the values that name the coupling", "program": "dft", "known_error": "In our tests on 150 semiconductors to which it gave 1 to 4 eV, HSE06 missed the measured gap by 0.3 eV on average, and was up to about 1 eV too narrow in ionic ones."}, "notes": ["The change that spin–orbit coupling makes to the gap is from HSE06 made self-consistent with it.", "In our tests on 16 gaps under 4 eV, HSE06 with the coupling was 0.2 eV narrower than measured on average, and it can be 1 eV narrower in an ionic crystal.", "Coordinates of k are in the reciprocal axes of the conventional cell."], "values": {"band_gap_eV": 2.14, "gap_type": "indirect", "valence_top_at": "zone-boundary point k = (0, 0, 0.5)", "conduction_bottom_at": "zone-boundary point k = (0.5, 0.5, −0.5)", "least_direct_gap_eV": 2.64, "least_direct_gap_at": "zone-boundary point k = (0, 0, 0.5)", "band_gap_with_spin_orbit_eV": 2.0, "least_direct_gap_with_spin_orbit_eV": 2.14}, "structure": {"cell": {"a": 7.719, "b": 4.45, "c": 7.726, "beta": 109.33}, "sites": [["Ca", "1a", 0, 0, 0], ["Ca", "1f", 0, 0.5, 0.5], ["Pb", "1e", 0.5, 0.5, 0], ["Mg", "1g", 0.5, 0, 0.5], ["Te", "2m", 0.2515, 0, 0.7379], ["Te", "2n", 0.2605, 0.5, 0.2654]], "relaxed_in": "r²SCAN+rVV10", "starting_structure": "a calculated one from the Alexandria database"}, "ground_state": {"method": "r²SCAN+rVV10", "program": "dft", "energy_above_hull_meV_per_atom": 52, "band_gap_eV": 1.99, "band_gap_with_spin_orbit_eV": 1.86, "magnetic_order": "none"}, "run_times": {"this_property": ["HSE06 single point with band energies, 2 runs (8 atoms): 13 s (18 k-points, bands at 2 k-points) and 25 s (45 k-points, bands at 6 k-points) on 16 vCPUs (Intel Xeon).", "HSE06+SOC single point with band energies (8 atoms, 18 k-points, bands at 2 k-points): 81 s on 16 vCPUs (Intel Xeon).", "Together these used 32 vCPU-minutes."]}}